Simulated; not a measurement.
{"film": "amorphous In–Ga–Zn oxide (In:Ga:Zn = 1:2:1)", "defect": "an oxygen vacancy", "method": "Plane-wave PAW DFT in VASP 6.6.1, with the potentials In_d, Ga_d_GW, Zn, O and H, at 450 eV, in a periodic amorphous cell of about 72 metal atoms, made self-consistent at the one k-point (¼, ¼, ¼). Each run begins with a rough one in PBEsol, which in a charged cell gives a BRMIX warning, as it starts from neutral atoms. Every run is a single point at a structure that r²SCAN relaxed in our DFT code, in a cell that a learned potential had quenched. A defect's structure is a minimum from a search about one site. It needn't be the lowest there, nor its charge the stable one. The cell has one defect for about 100 O, and a uniform background cancels any charge. Its O are matched to the perfect film's by the least movement, which also names any vacant site, and a distance from the defect is from the nearest of that site and its H. The O K edge is the absorption of X-rays by one O's 1s electron, in the dipole approximation, as the mean of three polarisations. The cell is made self-consistent, without spin, with a whole 1s electron or half of one taken from that O and from the cell, in the meta-GGA r²SCAN or LAK. With that density held, the empty levels are found at four special k-points. A line's energy is its level, plus the cost in total energy of the whole hole in the same functional, plus one constant for each method, which puts crystalline ZnO's highest peak at 537.6 eV, the median of seven published spectra, which span 1.1 eV. Lines are Gaussians, 1 eV wide at half height, and there are no vibrations or excitations of a second electron. Everything is for 528 to 548 eV. The edge is where the cross-section first reaches 0.25 Mb, the mean energy is weighted by it, and a peak is a maximum that stands out by 3% of the highest. An initial-state shift is the depth of r²SCAN's 1s level with no hole, less the mean in the perfect cell. For that, the levels of the half of the atoms that lie furthest from the defect are aligned with the perfect cell's. The O is the hydroxyl's, or at a vacancy the one within 4 Å whose level the vacancy changes most, up or down. It's compared with the O at the same site of the perfect film. A film's spectrum would be the mean over all its O. In, Ga and Zn count as bonded to O within 2.65, 2.35 and 2.5 Å, and to H within 2.45, 2.2 and 2.25, and H to O within 1.3.", "film's_making": "The film is modelled by 8 cubic, periodic and stoichiometric cells of 171 atoms, with no surface and no hydrogen of their own. A learned potential cooled each from a melt, at 10 K/ps from 1,900 to 700 K, at no pressure. r²SCAN relaxed the cells to zero pressure, though a cube keeps a shear stress of about 1 GPa, and aged them: it put a vacancy (neutral, and +2) or a proton at each O, or a hydride beside each metal atom, relaxed, undid that and relaxed again, and kept any form that was over 0.04 eV lower with no O–O or metal–metal bond. A wider search can still find lower ones. A sputtered or ALD film isn't made so, and its structure may differ.", "known_errors": "At three sites in r²SCAN with a whole hole, a 3×3×3 mesh in place of the four k-points changed the cross-section by 1% on average, and moved the edge and peaks by at most 0.1 eV, though a faint peak can come or go. No larger cell was tried, and no second code has repeated a spectrum.", "lab_check": "Six measured peaks of crystalline β-Ga₂O₃, In₂O₃ and Mg(OH)₂ were compared with our nearest ones. On the scale that we had fixed beforehand, from the highest peaks of ZnO and MgO, r²SCAN's with a whole hole were 1.0 eV off on average, or 30% of the peaks' spacing, which misses our bar of 15%. That matched different peaks of MgO, so after seeing the spectra we set the scale here on ZnO alone. On it the miss is 0.5 eV (15%) with a whole hole in either functional, which is no fresh test. Half a hole does as well on the oxides, but gives no separate first peak in the hydroxide. The heights weren't checked, and we found no measured spectrum of a film like these or of a defect.", "series": "O K edges: oxygen vacancies in amorphous In–Ga–Zn oxide (In:Ga:Zn = 1:2:1)", "cell": {"name": "cell 6, site 138", "atoms_with_no_defect": "In18 Ga36 Zn18 O99", "side_Å": 13.02, "film's_density_g/cm³": 5.66}, "charge": "0", "metals_about_the_vacant_site_in_the_perfect_film": "InGa2", "atoms_within_4_Å_of_the_defect_or_described_below,_by_their_numbers_in_this_cell,_xyz_in_Å": "the vacant site: 0.00 0.00 0.00; Ga 51: 1.36 -0.35 0.75; Ga 26: -0.69 -1.48 -0.03; O 137: 2.48 0.46 -0.53; O 129: -2.52 -0.83 0.38; O 163: 1.40 0.90 2.10; In 16: 1.44 0.98 -2.26; O 126: -1.04 -0.64 2.60; Ga 29: -2.13 0.83 2.05; Zn 56: -1.31 2.58 -1.06; O 151: 0.45 2.70 -1.59; O 111: -1.38 -2.37 -1.58; O 113: -2.08 1.02 -2.17; O 93: -2.58 1.86 0.44; O 136: -0.44 -3.07 0.94; O 73: 0.94 -0.98 -2.94; Ga 30: -3.13 0.48 -0.76; O 157: 2.32 -1.79 1.52; Zn 58: 0.29 0.44 3.58; Zn 65: 2.37 2.46 1.76; O 100: -1.29 2.06 3.07", "O": "atom 137", "is": "the most changed O within 4 Å", "neighbours_(and_how_many_O_each_metal_has)": "Ga at 1.87 Å (5 O), Ga at 1.88 Å (3 O), In at 2.08 Å (5 O)", "from_the_defect_Å": 2.57, "in_the_perfect_film": "Ga at 1.84 Å (5 O), Ga at 1.86 Å (4 O), In at 2.15 Å (5 O)", "moved_from_there_Å": 0.13, "initial-state_shift_in_r²SCAN_eV": -0.09, "of_which_the_change_from_the_perfect_film_eV": 0.3, "absorption_in_the_perfect_film": {"cross-section_in_Mb_at_every_0.5_eV_from_528_eV": {"r²SCAN, whole hole": "0.00 0.00 0.00 0.00 0.00 0.00 0.01 0.04 0.11 0.23 0.41 0.61 0.83 0.89 0.75 0.76 1.00 1.09 1.09 1.13 1.02 0.91 0.86 0.78 0.67 0.56 0.49 0.41 0.37 0.36 0.32 0.29 0.29 0.28 0.27 0.25 0.25 0.28 0.31 0.32 0.29", "r²SCAN, half a hole": "0.00 0.00 0.00 0.00 0.00 0.01 0.03 0.07 0.14 0.22 0.32 0.47 0.69 0.70 0.61 0.76 0.95 1.00 1.19 1.29 1.19 1.14 1.15 1.10 0.99 0.90 0.75 0.61 0.54 0.48 0.42 0.41 0.38 0.35 0.32 0.31 0.32 0.35 0.36 0.32 0.30", "LAK, whole hole": "0.00 0.00 0.00 0.00 0.00 0.00 0.01 0.05 0.11 0.24 0.40 0.59 0.81 0.87 0.75 0.82 1.06 1.08 1.06 1.06 0.92 0.84 0.80 0.75 0.65 0.55 0.48 0.40 0.36 0.35 0.31 0.29 0.29 0.29 0.27 0.25 0.25 0.28 0.31 0.31 0.28"}, "peaks_in_eV_(and_Mb)": {"r²SCAN, whole hole": "534.3 (0.90), 537.4 (1.13), 547.3 (0.32)", "r²SCAN, half a hole": "534.2 (0.73), 537.4 (1.30), 546.8 (0.36)", "LAK, whole hole": "534.3 (0.88), 536.2 (1.10), 547.2 (0.32)"}, "edge_eV": {"r²SCAN, whole hole": 532.57, "r²SCAN, half a hole": 532.65, "LAK, whole hole": 532.55}, "mean_energy_eV": {"r²SCAN, whole hole": 538.58, "r²SCAN, half a hole": 539.07, "LAK, whole hole": 538.56}}, "absorption_with_the_defect": {"cross-section_in_Mb_at_every_0.5_eV_from_528_eV": {"r²SCAN, whole hole": "0.00 0.00 0.00 0.00 0.00 0.00 0.02 0.08 0.19 0.36 0.47 0.48 0.56 0.79 1.01 1.00 0.90 0.85 0.88 1.00 1.08 1.04 0.92 0.80 0.72 0.61 0.50 0.43 0.37 0.29 0.24 0.24 0.24 0.25 0.27 0.30 0.31 0.29 0.28 0.28 0.30", "r²SCAN, half a hole": "0.00 0.00 0.00 0.00 0.00 0.02 0.05 0.11 0.23 0.39 0.47 0.46 0.53 0.67 0.83 0.90 0.86 0.82 0.90 1.07 1.24 1.32 1.22 1.15 1.08 0.92 0.79 0.66 0.48 0.37 0.34 0.33 0.31 0.31 0.34 0.35 0.35 0.33 0.31 0.32 0.33", "LAK, whole hole": "0.00 0.00 0.00 0.00 0.00 0.00 0.03 0.09 0.21 0.36 0.43 0.44 0.55 0.79 1.00 1.01 0.93 0.86 0.89 0.97 0.97 0.95 0.87 0.78 0.70 0.57 0.47 0.41 0.36 0.29 0.25 0.24 0.24 0.25 0.28 0.30 0.30 0.29 0.27 0.28 0.30"}, "peaks_in_eV_(and_Mb)": {"r²SCAN, whole hole": "535.2 (1.03), 538.0 (1.08), 545.7 (0.31)", "r²SCAN, half a hole": "535.5 (0.90), 538.4 (1.32)", "LAK, whole hole": "535.2 (1.02), 537.7 (0.98), 545.6 (0.31)"}, "edge_eV": {"r²SCAN, whole hole": 532.18, "r²SCAN, half a hole": 532.06, "LAK, whole hole": 532.13}, "mean_energy_eV": {"r²SCAN, whole hole": 538.53, "r²SCAN, half a hole": 538.91, "LAK, whole hole": 538.51}}, "change_from_the_perfect_film_eV": {"edge": {"r²SCAN, whole hole": -0.39, "r²SCAN, half a hole": -0.59, "LAK, whole hole": -0.41}, "mean energy": {"r²SCAN, whole hole": -0.05, "r²SCAN, half a hole": -0.15, "LAK, whole hole": -0.05}}, "run_times": ["r²SCAN ground state, with core levels and field gradients, in VASP, 2 runs (170 to 171 atoms): 782 to 1,251 s each on 16 vCPUs (AMD EPYC, Intel Xeon).", "r²SCAN single point with a core hole, and its absorption at that density, in VASP, 2 runs (170 to 171 atoms): 2,203 to 3,038 s each on 16 vCPUs (Intel Xeon).", "r²SCAN single point with half a core hole, and its absorption at that density, in VASP, 2 runs (170 to 171 atoms): 2,269 to 2,925 s each on 16 vCPUs (Intel Xeon).", "LAK single point with a core hole, and its absorption at that density, in VASP, 2 runs (170 to 171 atoms): 2,141 to 3,274 s each on 16 vCPUs (AMD EPYC, Intel Xeon).", "LAK ground state, with core levels and field gradients, in VASP, 2 runs (170 to 171 atoms): 949 to 1,886 s each on 16 vCPUs (Intel Xeon)."]}